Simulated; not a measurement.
{"formula": "KCr(SO4)2", "space_group": "P-3", "property": "lattice thermal conductivity", "of": {"temperature_K": 300}, "method": {"name": "the phonons' Boltzmann equation with three-phonon, four-phonon and isotope scattering but none by spins, and wave-like tunnelling between branches, on forces from r²SCAN+U", "program": "The DFT code, and phono3py 4.13, with our own scripts for the force constants, the four-phonon rates and the isotopes' scattering", "known_error": "In our test of r²SCAN near 300 K on 44 crystals that are bonded in three dimensions, it lay typically 13% above single crystals' measured values and 50% above polycrystals', and one in ten was off by a factor of 2. None of those was a metal or a magnet, or held hydrogen. Our first tests had four-phonon rates from the quartic constants alone. With this record's method, on r²SCAN's or r²SCAN+rVV10's forces from the DFT code, 68 crystals' conductivities near 300 K lay a median of 12% above their measured values, and missed them by a factor of 1.3 on average. Most of those have no molecular ion."}, "notes": ["The crystal is taken as perfectly ordered, and any mixing of its elements on one kind of site, as in a solid solution, would usually lower the conductivity, and greatly if their masses differ widely.", "The conductivity is a mean over directions, for the perfect lattice as it is at 0 K, whether or not that survives to this temperature.", "The force constants were fitted to the forces in 118 randomly displaced supercells, with Born charges found by perturbation theory with PBEsol+U, on the crystal as relaxed in that, with a U of 2.8 eV on Cr.", "The forces are those of the ferromagnetic state that was calculated, at 0 K. Heat that the spins carry is left out, and so is their scattering of phonons. That scattering would lower the lattice's part, above all where the spins are disordered. In our test at 300 K, MnF₂, MnO and MnTe, and NiO and Fe₂O₃ with a U, came out at 0.7 to 1.4 times their measured conductivities, but Cr₂O₃ at 3.4 times.", "The strongest bonds set the cubic forces' share, which says little of a loosely held atom.", "The carriers' medians are weighted by the heat that each mode carries, and that of the free path needn't be the product of the other two. These medians follow whichever modes still carry the heat, so more scattering can raise them.", "The carriers' speed along a direction is only its part that way, and the figures that name no direction are of the mean.", "Branches are counted from the lowest at each wavevector.", "The phonons' mesh has 847 wavevectors, and a listed mode's share of the heat is that of all its equivalent wavevectors together. The modes nearest Γ also stand for the longer waves that the mesh misses, so their shares, and those of the lowest frequencies, depend on the mesh. The four-phonon rates are sampled at random, so the lifetime and share of a mode that is scattered mostly that way can be far off.", "Tunnelling between branches is in the conductivity, and is left out of the shares of the heat and of the medians.", "An element's sites are numbered in the order in which the structure lists them.", "The heat capacity and the diffusivity too are the vibrations' alone.", "Wavevectors q are in the reciprocal axes of the conventional cell.", "The remaining notes are on the crystal's structure and ground state.", "In our tests on oxides, the gap in r²SCAN with a U missed measured ones by 0.5 eV on average, and was about as often too wide as too narrow.", "r²SCAN+U can choose the wrong magnetic order, or give one to a crystal that really has none."], "caution": "The crystal's structure or ground state is in some doubt; see the notes after the results.", "structure": {"cell": {"a": 4.769, "c": 8.029}, "sites": [["K", "1a", 0, 0, 0], ["Cr", "1b", 0, 0, 0.5], ["S", "2d", "1/3", "2/3", 0.2898], ["O", "2d", "1/3", "2/3", 0.1093], ["O", "6g", 0.0594, 0.3561, 0.352]], "relaxed_in": "r²SCAN+U (U = 1 eV on Cr)", "starting_structure": "a calculated one from the Open Quantum Materials Database"}, "values": {"conductivity_W_per_m_K": 2.5, "conductivity_by_axis_W_per_m_K": {"a": 3.3, "b": 3.3, "c": 0.73}, "isotopically_pure_conductivity_W_per_m_K": 2.5, "conductivity_in_100_nm_grains_W_per_m_K": 2.1, "conductivity_by_axis_within_one_100_nm_grain_W_per_m_K": {"a": 2.8, "b": 2.8, "c": 0.65}, "frequency_below_which_heat_is_carried_in_100_nm_grains_cm-1": {"50%": 93, "90%": 366}, "percent_of_heat_by_the_lowest_three_branches_in_100_nm_grains": 50, "lattice_thermal_diffusivity_mm2_per_s": 1.2, "isochoric_heat_capacity_MJ_per_m3_K": 2.04, "heat_carriers": {"median_free_path_nm": 6.7, "median_speed_km_per_s": 3.0, "median_lifetime_ps": 2.5, "percent_of_heat_capacity_that_carries_half_the_heat": 2.0}, "heat_carriers_along_the_best_direction": {"median_speed_km_per_s": 2.6, "median_lifetime_ps": 2.4, "percent_of_heat_capacity_that_carries_half_the_heat": 1.3}, "heat_carriers_along_the_worst_direction": {"median_speed_km_per_s": 1.3, "median_lifetime_ps": 3.0, "percent_of_heat_capacity_that_carries_half_the_heat": 0.7}, "frequency_below_which_heat_is_carried_cm-1": {"50%": 69, "90%": 345}, "percent_of_heat_by_frequency_cm-1": {"0 to 50": 36, "50 to 100": 24, "100 to 150": 9, "150 to 200": 9, "200 to 250": 5, "250 to 300": 5, "300 to 350": 3, "350 to 400": 3, "400 to 450": 2, "over 450": 4}, "percent_of_heat_by_branch": {"1": 12, "2": 26, "3": 21, "4": 3, "5": 3, "6": 3, "7 to 36": 33}, "modes_that_carry_the_most_heat": [{"branch": 2, "at": "q = (1/11, 0, 0)", "equivalent_wavevectors": 6, "frequency_cm-1": 28, "speed_km_per_s": 3.7, "lifetime_ps": 42, "percent_of_heat": 9.5}, {"branch": 3, "at": "q = (1/11, 0, 0)", "equivalent_wavevectors": 6, "frequency_cm-1": 42, "speed_km_per_s": 5.5, "lifetime_ps": 16, "percent_of_heat": 8.1}, {"branch": 3, "at": "q = (1/11, 0, 1/7)", "equivalent_wavevectors": 6, "frequency_cm-1": 48, "speed_km_per_s": 5.2, "lifetime_ps": 6.6, "percent_of_heat": 2.3}, {"branch": 2, "at": "q = (1/11, 1/11, 0)", "equivalent_wavevectors": 6, "frequency_cm-1": 49, "speed_km_per_s": 3.6, "lifetime_ps": 13, "percent_of_heat": 2.0}, {"branch": 2, "at": "q = (0, 1/11, 1/7)", "equivalent_wavevectors": 6, "frequency_cm-1": 34, "speed_km_per_s": 3.6, "lifetime_ps": 11, "percent_of_heat": 1.9}, {"branch": 3, "at": "q = (0, 1/11, 1/7)", "equivalent_wavevectors": 6, "frequency_cm-1": 46, "speed_km_per_s": 5.1, "lifetime_ps": 5.0, "percent_of_heat": 1.7}, {"branch": 2, "at": "q = (1/11, 0, 1/7)", "equivalent_wavevectors": 6, "frequency_cm-1": 32, "speed_km_per_s": 3.4, "lifetime_ps": 6.6, "percent_of_heat": 1.0}, {"branch": 2, "at": "q = (2/11, −1/11, 1/7)", "equivalent_wavevectors": 6, "frequency_cm-1": 53, "speed_km_per_s": 3.6, "lifetime_ps": 7.2, "percent_of_heat": 1.0}], "heat_capacity_weighted_anharmonic_linewidth_percent_of_frequency": 2.8, "cubic_forces_at_classical_thermal_displacements_percent_of_harmonic": 13, "four_phonon_percent_of_heat_carrying_phonons_scattering": 17, "tunnelling_percent_of_conductivity": 11}, "ground_state": {"method": "r²SCAN+U", "program": "dft", "energy_above_hull_meV_per_atom": 0, "magnetic_order": "ferromagnetic", "kind_of_order_is_decided_in_this_method": false}, "notes_on_the_results": {"notes": ["The isotopes' scattering is by Tamura's formula, with each atom's density of modes from our own sum over 27,777 wavevectors, in place of phono3py's widths.", "The four-phonon rates are our own sum of the golden rule. Beside the quartic constants, their amplitude has the cubic ones in second order, which cancel much of the quartic term where stiff bonds swing.", "Resonances, which the three-phonon rates already count, are subtracted from the four-phonon ones, and a rate that then falls below zero is set to zero.", "The conductivity would be 23% higher without four-phonon scattering, and unchanged in the relaxation-time approximation.", "Our own correction for the longest sound waves, which phono3py's mesh samples poorly, gives 11% of the conductivity.", "The grains' walls are taken to scatter every phonon. The conductivity in grains includes 0.28 W/(m K) of tunnelling, which was calculated again with the walls' scattering added to the modes' widths. The values by axis within one grain include tunnelling.", "Tunnelling isn't calculated again for the mean values without four-phonon scattering and with one isotope of each element, but is held at 0.27 W/(m K).", "By the fitted force constants, the lowest optical mode at Γ is 91 cm⁻¹, moving the atoms mostly perpendicular to c, with 69% of its kinetic energy on K and 25% on O (22% on O2); and the lowest mode of the waves that double the cell, at A, is 43 cm⁻¹, moving the atoms mostly perpendicular to c, with 53% of its kinetic energy on O (48% on O2), 25% on S and 22% on Cr. A mode can be low because its atoms are heavy, so these shares needn't show which atom is held most loosely.", "A separate calculation of its harmonic spectrum, by frozen waves, found no imaginary mode at its own wavevectors.", "The remaining notes are on the crystal's structure and ground state.", "The magnetic order is undecided, since the lowest states are too close to rank with confidence."]}, "run_times": {"this_property": ["Drawing of randomly displaced supercells: 2 s on 4 vCPUs (AMD EPYC).", "r²SCAN+U single point, 118 runs (spin-polarised): from 8 s (36 atoms, 2×2×2 k-mesh) to 23 s (60 atoms, 12 k-points) on 16 vCPUs (AMD EPYC), summing to 26 min.", "r²SCAN+U single point, 4 runs (36 atoms, 6 k-points, spin-polarised): 17 to 19 s each on 4 vCPUs (AMD EPYC), summing to 72 s.", "PBEsol+U single point, 2 runs (12 atoms, spin-polarised): 8 s (75 k-points) and 15 s (288 k-points) on 4 vCPUs (AMD EPYC).", "PBEsol+U relaxation (12 atoms, 75 k-points, spin-polarised, 6 steps): 15 s on 4 vCPUs (AMD EPYC).", "PBEsol+U single point with band energies, 2 runs (12 atoms, 288 k-points, spin-polarised): 10 s (bands at 98 k-points) and 11 s (bands at 62 k-points) on 16 vCPUs (AMD EPYC).", "PBEsol+U DFPT permittivity and Born charges with their ground state (12 atoms, 150 k-points, further k-points of its own for the field's response, spin-polarised): 20 s on 16 vCPUs (AMD EPYC).", "phono3py and our own script, phonon Boltzmann transport with three-phonon scattering and randomly sampled four-phonon processes, after a fit of force constants to given forces (12 atoms, 847 three-phonon q-points): 15 min on 16 vCPUs (AMD EPYC).", "Together these used 11 vCPU-hours."]}}